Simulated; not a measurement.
{"formula": "(NH4)6Sb4(SO4)3F12", "space_group": "P3", "property": "the electronic and static permittivities, Born charges and optical vibrations at Γ", "method": {"name": "the dielectric response, starting from the crystal as relaxed in RPBE", "program": "our DFT code", "run_in": "RPBE", "as_run": ["Our DFT code calculated the response to a field and the vibrations at Γ by perturbation theory in RPBE, for the relaxed crystal."], "by_quantity": ["birefringence: RPBE, of the electrons alone, at long wavelengths; in size", "refractive index: RPBE, of the electrons alone, at long wavelengths"], "in_general": "Perturbation theory gives the electronic permittivity and, except in most magnets, the Born charges. Where it can't take the ground state's functional, another stands in. Harmonic vibrations give the ions' part. Against measurements, r²SCAN's electronic permittivity was typically 5% off (HSE06's 2%), at worst 31% high or 66% low, and the top frequency 3%. Across 120 crystals, r²SCAN's static permittivity was typically 4% off below 20, and 21% above. Our DFT code gives the electrons' response and force constants. A repeat uses VASP. Our own scripts take slopes where runs give only forces or Berry phases, impose symmetry and sum rules, find the modes, and apply Gonze and Lee's formulas."}, "notes": ["Our DFT code calculated the response to a field and the vibrations at Γ by perturbation theory in RPBE, for the relaxed crystal."], "caution": "Some of these results are doubtful; see the notes after them.", "values": {"electronic_permittivity": 2.32, "static_permittivity": null, "refractive_index": 1.524, "birefringence": 0.013, "lowest_optical_vibration_at_Γ_in_cm⁻¹": -10, "highest_vibration_at_Γ_without_the_longitudinal_shift_in_cm⁻¹": 3435, "highest_vibration_at_Γ_with_the_longitudinal_shift_in_cm⁻¹": 3435}, "structure": {"cell": {"a": 18.47, "c": 7.906}, "sites": [["N", "3d", 0.0517, 0.2931, 0], ["N", "3d", 0.0851, 0.4748, 0.6546], ["N", "3d", 0.0993, 0.7236, 0.4735], ["N", "3d", 0.266, 0.209, 0.794], ["N", "3d", 0.3765, 0.1241, 0.3241], ["N", "3d", 0.4436, 0.3984, 0.1654], ["H", "3d", 0.0149, 0.5658, 0.1796], ["H", "3d", 0.0557, 0.2669, 0.1122], ["H", "3d", -0.001, 0.7851, 0.7591], ["H", "3d", 0.079, 0.2771, 0.9038], ["H", "3d", 0.0841, 0.4726, 0.5216], ["H", "3d", 0.0505, 0.6668, 0.5138], ["H", "3d", 0.0985, 0.5327, 0.6981], ["H", "3d", 0.0828, 0.3585, 0.0154], ["H", "3d", 0.1291, 0.4611, 0.7004], ["H", "3d", 0.0738, 0.7614, 0.4406], ["H", "3d", 0.1283, 0.7163, 0.3694], ["H", "3d", 0.142, 0.7504, 0.571], ["H", "3d", 0.2565, 0.1516, 0.7551], ["H", "3d", 0.2719, 0.214, 0.9258], ["H", "3d", 0.2813, 0.0101, 0.9703], ["H", "3d", 0.3194, 0.2557, 0.7336], ["H", "3d", 0.3145, 0.111, 0.3215], ["H", "3d", 0.3785, 0.0709, 0.3521], ["H", "3d", 0.387, 0.3441, 0.1502], ["H", "3d", 0.4098, 0.1695, 0.4167], ["H", "3d", 0.4018, 0.1449, 0.2059], ["H", "3d", 0.4051, -0.0259, 0.6951], ["H", "3d", 0.475, 0.392, 0.2701], ["H", "3d", 0.4816, 0.4114, 0.0609], ["Sb", "1a", 0, 0, -0.0156], ["Sb", "1b", "1/3", "2/3", 0.465], ["Sb", "1c", "2/3", "1/3", 0.3168], ["Sb", "3d", 0.0328, 0.1665, 0.5172], ["Sb", "3d", 0.2021, 0.7028, 0.9486], ["Sb", "3d", 0.5011, 0.1741, 0.8336], ["S", "3d", 0.1374, 0.5101, 0.2028], ["S", "3d", 0.1971, 0.1645, 0.2448], ["S", "3d", 0.4837, 0.3313, 0.5901], ["O", "3d", 0.0152, 0.8136, 0.4086], ["O", "3d", 0.0175, 0.8775, 0.135], ["O", "3d", 0.0642, 0.4506, 0.3068], ["O", "3d", 0.1379, 0.4707, 0.035], ["O", "3d", 0.1297, 0.5876, 0.17], ["O", "3d", 0.2048, 0.0884, 0.2884], ["O", "3d", 0.2182, 0.5347, 0.2915], ["O", "3d", 0.2759, 0.2272, 0.1576], ["O", "3d", 0.4053, 0.3364, 0.6006], ["O", "3d", 0.4597, 0.2392, 0.5886], ["O", "3d", 0.5377, 0.3702, 0.7434], ["O", "3d", 0.5307, 0.3722, 0.4309], ["F", "3d", 0.0658, 0.2662, 0.3754], ["F", "3d", 0.0966, 0.6256, 0.8278], ["F", "3d", 0.0945, 0.0196, 0.8297], ["F", "3d", 0.1161, 0.2394, 0.6954], ["F", "3d", 0.1411, 0.7433, 0.0863], ["F", "3d", 0.213, 0.4279, 0.7652], ["F", "3d", 0.2388, 0.6491, 0.6193], ["F", "3d", 0.2391, 0.0478, 0.6355], ["F", "3d", 0.39, 0.1446, 0.9479], ["F", "3d", 0.4368, 0.0821, 0.6706], ["F", "3d", 0.4963, 0.086, -0.0119], ["F", "3d", 0.5696, 0.2619, 0.1732]], "relaxed_in": "RPBE", "starting_structure": "one from the Crystallography Open Database (Waskowska and Lis, Acta Crystallographica C (39,1983-), 1988), to which we added H by geometry, and in which we moved one misplaced Sb site"}, "notes_on_the_results": {"notes": ["Electronic permittivity ε∞, with the ions held: 2.31 in the plane of a and b and 2.35 along c, with a mean of 2.32. Well below the gap and above the vibrations, the mean gives a refractive index of 1.524, and the birefringence is 0.013, with the higher index for a field along c.", "Born charges in e, as means over directions, with their range over an element's sites: N −0.65 to −0.54, H +0.38 to +0.63, Sb +3.02 to +3.46, S +3.43 to +3.53, O −1.71 to −1.49, F −1.18 to −0.95.", "The static permittivity is too unsure to count as a result. A polar vibration, at 10i cm⁻¹, is too near zero to tell whether the crystal would distort, since for such a vibration a real frequency under 30 cm⁻¹ can't be told from an imaginary one. From the electrons and the real vibrations alone, the static permittivity would be 11.3 in the plane of a and b and 10.2 along c, with a mean of 10.9.", "Optical vibrations at Γ, without the longitudinal shift, run from 10i to 3435 cm⁻¹, and number 546. The lowest one's kinetic energy is 35% Sb, 32% F and 19% O, and the highest one's 92% H. With the field that a long polar wave brings, the highest frequency in any direction is 3435 cm⁻¹.", "By site, the lowest vibration's kinetic energy is 20% Sb3."], "on_the_method": {"caveats": ["The static permittivity is too unsure to count as a result. A polar vibration, at 10i cm⁻¹, is too near zero to tell whether the crystal would distort, since for such a vibration a real frequency under 30 cm⁻¹ can't be told from an imaginary one.", "Its layers, chains or molecules are all but unbound in this functional, so its volume probably depends on where the relaxation stopped."]}}, "run_times": {"this_calculation": ["Our DFT code, RPBE DFPT Γ-point phonons, permittivity and Born charges with their ground state (183 atoms, 9 k-points, further k-points of its own for the field's response): 3.6 h on 16 vCPUs (Intel Xeon)."]}}